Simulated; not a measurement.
{"formula": "YCd4O(BO3)3", "space_group": "Cm", "property": "relaxed structure and ground state", "method": {"name": "BLYP", "program": "dft", "in_general": "The crystal is relaxed with density functional theory in a plane-wave PAW code, using BLYP, a GGA functional, with spin. DFT starts from a learned potential's guess (PET-MAD or PET-OMat) where that lies near the starting structure, and from the starting structure too where the guess goes far. A few collinear magnetic orders are tried wherever a moment survives, and the relaxation keeps the starting symmetry unless such an order lowers it. All this is at 0 K, for perfectly ordered crystals, without zero-point energy, spin–orbit coupling, a Hubbard U or long-range dispersion forces."}, "structure": {"cell": {"a": 8.113, "b": 16.182, "c": 3.558, "beta": 100.62}, "sites": [["Y", "2a", 0.0068, 0, 0.0079], ["Cd", "4b", 0.1458, 0.3881, 0.3251], ["Cd", "4b", 0.2677, 0.1817, 0.6449], ["B", "2a", 0.3734, 0, 0.7013], ["B", "4b", 0.4507, 0.3026, 0.0799], ["O", "2a", 0.1997, 0, 0.6035], ["O", "2a", 0.8317, 0, 0.4282], ["O", "4b", 0.0849, 0.1423, 0.0886], ["O", "4b", 0.2925, 0.3234, 0.8787], ["O", "4b", 0.4592, 0.0747, 0.7501], ["O", "4b", 0.4705, 0.2287, 0.2761]], "relaxed_in": "BLYP", "starting_structure": "a measured one from the Crystallography Open Database", "before_relaxation": {"space_group": "Cm", "cell": {"a": 7.963, "b": 15.793, "c": 3.471, "beta": 100.09}, "sites": [["Y", "2a", 0, 0, 0], ["Cd", "4b", 0.1462, 0.388, 0.3361], ["Cd", "4b", 0.2625, 0.1785, 0.6401], ["B", "2a", 0.374, 0, 0.7052], ["B", "4b", 0.449, 0.302, 0.0752], ["O", "2a", 0.2026, 0, 0.5902], ["O", "2a", 0.8226, 0, 0.4242], ["O", "4b", 0.0844, 0.1422, 0.0782], ["O", "4b", 0.2881, 0.3209, 0.8862], ["O", "4b", 0.4615, 0.0763, 0.7642], ["O", "4b", 0.4723, 0.2302, 0.3012]]}}, "values": {"volume_Å3_per_atom": 12.75, "density_g_per_cm3": 5.29, "formation_energy_eV_per_atom": -2.114, "band_gap_eV": 1.92, "least_direct_gap_eV": 2.02, "magnetic_order": "none"}, "measured": ["Measured at an unlisted temperature: a = 7.963 Å, b = 15.793 Å, c = 3.471 Å and β = 100.09° (Zou et al., Journal of Materials Chemistry, 2012; COD 7208620). The relaxed volume is 6.8% larger. In the measured cell, the relaxed fractional coordinates put every atom within 0.08 Å of its measured place."], "notes_on_the_results": {"notes": ["Relaxed YCd₄O(BO₃)₃: space group Cm, 18 atoms in the primitive cell, 12.75 Å³ per atom, 5.29 g/cm³", "Neighbours: Y has 6 O at 2.24 to 2.39 Å [YO₆ octahedron, angles 77 to 104°]. Cd1 has 6 O at 2.34 to 2.41 Å [CdO₆ octahedron, angles 79 to 103°]. Cd2 has 8 O at 2.31 to 2.99 Å. B1 and B2 have 3 O at 1.38 to 1.40 Å. O1 has 1 B at 1.39 Å and 2 Y at 2.31 and 2.39 Å. O2 has 2 Y at 2.24 and 2.28 Å and 2 Cd at 2.34 Å. O3 has 1 B at 1.40 Å, 2 Cd at 2.33 and 2.44 Å and 1 Y at 2.39 Å. O4 and O5 have 1 B at 1.39 Å and 3 Cd at 2.31 to 2.43 Å. O6 has 1 B at 1.38 Å and 4 Cd at 2.35 to 2.91 Å. The shortest Cd–B distance is 2.75 Å, Y–Y 3.56 Å, Cd–Cd 3.56 Å and Y–Cd 3.79 Å.", "Formation energy: −2.114 eV per atom, from hcp Y (space group P6_3/mmc), hcp Cd (space group P6_3/mmc), α-rhombohedral B (space group R-3m) and O₂ molecules.", "Magnetism: no moments survive from a start with parallel spins.", "Band gap (BLYP): 1.92 eV, indirect, from a point near k = (0.31, 1, −0.09) to Γ. The least direct gap is 2.02 eV, at Γ. Here k is in the reciprocal axes of the conventional cell."]}, "run_times": {"this_calculation": ["BLYP single point, 2 runs (18 atoms): 23 s (48 k-points, spin-polarised) and 36 s (180 k-points) on 4 vCPUs (Intel Xeon).", "BLYP relaxation (18 atoms, 48 k-points, 9 steps): 26 s on 4 vCPUs (Intel Xeon).", "BLYP single point with band energies (18 atoms, 48 k-points, bands at 95 k-points): 13 s on 16 vCPUs (Intel Xeon).", "BLYP single point with band energies (18 atoms, 48 k-points, bands at 21 k-points): 13 s on 4 vCPUs (Intel Xeon).", "Together these used 10 vCPU-minutes."]}}